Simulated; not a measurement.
{"formula": "SiC", "space_group": "F-43m", "property": "point defect", "of": {"defect": "N on C's site"}, "method": {"name": "DD-RSH-CAM supercell at one k-point, with the atoms relaxed from where r²SCAN left them after a search in PBEsol, and corrected for its size, with r²SCAN's changes of energy in a larger supercell of 144 atoms", "program": "VASP 6.6.1, with our DFT code for the band gap and the permittivities, and pydefect 0.10.1 for the correction", "known_error": "Seventeen donors' levels were 0.19 eV from measured ones on average, but the six deeper than 0.1 eV were 0.4 off and the worst 1.7; those tests had no larger supercell and no relaxation in the hybrid."}, "notes": ["Charges from +1 to −1 were calculated, in a supercell of 72 atoms whose images lie 9.7 Å apart. There, at one mean-value k-point, away from Γ, VASP relaxed seven defect structures with PBEsol, and then, with r²SCAN, the best at each charge that the defect held. A relaxation stops, often at its first step in the second functional, once it is predicted to gain under 4 meV more in the first or 8 meV in the second, and that gain is counted. One that runs out of steps may have up to 50 meV left. The size correction (after Kumagai and Oba) uses a static permittivity of 9.8.", "A DX centre isn't ruled out, since the search has missed that deep state of charge −1 in other such donors. Only the nearest neighbours are listed, so longer bonds may be left out.", "A shallow level's depth isn't the hybrid's own, since the model takes its mass and permittivity from the study in r²SCAN.", "The remaining notes are on the crystal's structure and ground state.", "The gap in r²SCAN is typically 20 to 30% too narrow, by our tests."], "caution": "Some of these results are doubtful; see the notes after them.", "values": {"host_band_gap_eV": 2.46, "stable_charges": [1, 0], "further_charges_may_be_stable": true, "transition_levels": [{"charges": "+1/0", "above_valence_band_eV": 2.41, "below_conduction_band_eV": 0.04, "kind": "shallow donor"}]}, "measured": ["Measured on SiC (3C, F-43m): defect level below the conduction band 48 meV (for N, donor, C site, Hall effect).", "Measured on SiC (3C, F-43m): defect level below the conduction band 0.05 eV (for N, donor).", "Measured on SiC (3C, F-43m): defect level below the conduction band 0.053 eV (for N, donor, optical ionisation energy).", "Measured on SiC (3C, F-43m): defect level below the conduction band 50 meV (for N, 300 K, donor, shallowest reported).", "Measured on SiC (3C, F-43m): defect level below the conduction band 54 meV (for N, donor, neutral).", "Measured on SiC (3C, F-43m): defect level below the conduction band 48 meV (for N, donor, cubic site)."], "structure": {"cell": {"a": 4.356}, "sites": [["Si", "4a", 0, 0, 0], ["C", "4c", 0.25, 0.25, 0.25]], "relaxed_in": "r²SCAN", "starting_structure": "a measured one from the Crystallography Open Database"}, "ground_state": {"method": "r²SCAN", "program": "our DFT code", "energy_above_hull_meV_per_atom": 0, "magnetic_order": "none"}, "notes_on_the_results": {"notes": ["VASP then relaxed the perfect cell and two of the defect's structures in DD-RSH-CAM, on the same lattice. The perfect cell's atoms hardly moved. The valence-band top is the perfect cell's highest level, moved by r²SCAN's step from its k-point to the true top, and the gap of 2.5 eV is DD-RSH-CAM's by our DFT code. DD-RSH-CAM's share of exact exchange falls from 100% at short range to 15% at long range, which is the inverse of the crystal's electronic permittivity, and is half way between at 0.3 Å.", "With r²SCAN, VASP also relaxed the states that are stable or nearly so in a larger supercell, of 144 atoms whose images lie 12.7 Å apart, and corrected them likewise. That changed their energies by 0.00 eV at +1. DD-RSH-CAM wasn't run in that cell, and its energies at those charges are given the same changes.", "As the Fermi level rises through the gap, the defect's charge goes from +1 to 0. (+1/0) is shallow: no deeper state of its electron was found, and a hydrogen-like model with a calculated band mass of 0.29 free-electron masses binds it by roughly 0.042 eV. No negative state was found to be stable in the gap.", "Counting from the valence-band top, the study from r²SCAN's energies, in HSE06's gap of 2.2 eV, has (+1/0) shallow, about 0.042 eV from the conduction-band bottom by a hydrogen-like model.", "At a charge of +1, it has 4 Si at 1.91 Å, where C had 4 Si at 1.89 Å.", "In DD-RSH-CAM some of the charge is in a band at a charge of 0, so that state is left out.", "The defect's own relaxation in DD-RSH-CAM gained 0.00 eV at +1.", "These further numbers aren't settled. A state at a charge of 0 isn't counted, since some of the charge is in a band. If it is counted, then by DD-RSH-CAM's own states, at +1 and 0, (+1/0) lies 0.19 eV inside the conduction band. The energy of so spread an electron depends on the cell. At its one k-point, the perfect crystal's lowest empty level lies 0.79 eV above the conduction-band bottom, and the electron gains up to 0.31 eV by exchange with itself.", "The remaining notes are on the crystal's structure and ground state.", "One structure of this formula that might lie lower, SiC (space group R3m, with 98 atoms in its primitive cell), went uncalculated, so the energy above the hull may be too low."]}, "run_times": {"this_property": ["Our DFT code, r²SCAN DFPT permittivity and Born charges with their ground state (2 atoms, 432 k-points, 432-point k-mesh for the density and further k-points of its own for the field's response): 5 s on 4 vCPUs (Intel Xeon Platinum 8488C).", "Our DFT code, RPA@r²SCAN dielectric matrix at one q-point with its ground state (2 atoms, 16 k-points, 186 empty bands, 150 eV screening cutoff): 2 s on 4 vCPUs (Intel Xeon).", "Our DFT code, DD-RSH-CAM single point (2 atoms, 432 k-points): 3 s on 16 vCPUs (AMD EPYC).", "Our DFT code, DD-RSH-CAM's screened stand-in single point with band energies (2 atoms, 432 k-points, bands at 1 k-point): 5 s on 16 vCPUs (AMD EPYC).", "Our DFT code, r²SCAN single point (2 atoms, 432 k-points): 3 s on 4 vCPUs (AMD EPYC).", "Our DFT code, HSE06 single point with band energies (2 atoms, 432 k-points, bands at 1 k-point): 4 s on 16 vCPUs (AMD EPYC).", "Our DFT code, r²SCAN single point with band energies (2 atoms, 10×10×10 k-mesh, bands at 4 k-points): 3 s on 4 vCPUs (AMD EPYC).", "Our DFT code, r²SCAN DFPT Γ-point phonons, permittivity and Born charges with their ground state (2 atoms, 432 k-points, 432-point k-mesh for the density and further k-points of its own for the field's response): 5 s on 4 vCPUs (AMD EPYC).", "pydefect, finite-size charge corrections, 8 runs: 2 to 4 s each on 4 vCPUs, summing to 21 s.", "Its runs, timed or not, include those on the perfect crystal, and the semilocal search for the defect's structures."]}}